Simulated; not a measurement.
{"formula": "CuGaS2", "space_group": "I-42d", "property": "the electronic and static permittivities, Born charges and optical vibrations at Γ", "method": {"name": "a repeat of the dielectric response, starting from the crystal as relaxed in r²SCAN", "program": "VASP 6.6.1", "run_in": "r²SCAN", "the_first_calculation_was_run_in": "r²SCAN", "as_run": ["VASP calculated the response to a field from finite fields, and the vibrations at Γ from displacements in r²SCAN, for the crystal as our DFT code relaxed it."], "by_quantity": ["birefringence: r²SCAN, of the electrons alone, at long wavelengths; in size", "refractive index: r²SCAN, of the electrons alone, at long wavelengths"], "the_first_calculation_in_general": "Perturbation theory gives the electronic permittivity and, except in most magnets, the Born charges. Where it can't take the ground state's functional, another stands in. Harmonic vibrations give the ions' part. Against measurements, r²SCAN's electronic permittivity was typically 5% off (HSE06's 2%), at worst 31% high or 66% low, and the top frequency 3%. Across 120 crystals, r²SCAN's static permittivity was typically 4% off below 20, and 21% above. Our DFT code gives the electrons' response and force constants. A repeat uses VASP. Our own scripts take slopes where runs give only forces or Berry phases, impose symmetry and sum rules, find the modes, and apply Gonze and Lee's formulas.", "caveats": ["VASP's response to a field is on a fixed k-mesh, and unlike our DFT code's has no test of its own error."]}, "notes": ["VASP calculated the response to a field from finite fields, and the vibrations at Γ from displacements in r²SCAN, for the crystal as our DFT code relaxed it.", "VASP's response to a field is on a fixed k-mesh, and unlike our DFT code's has no test of its own error. We set its finite fields up to 2.5 times as strong as those from which VASP warns of tunnelling."], "structure": {"cell": {"a": 5.319, "c": 10.513}, "sites": [["Cu", "4a", 0, 0, 0], ["Ga", "4b", 0, 0, 0.5], ["S", "8d", 0.2501, 0.25, 0.125]], "relaxed_in": "r²SCAN", "starting_structure": "a measured one from the Crystallography Open Database"}, "values": {"electronic_permittivity": 7.37, "static_permittivity": 9.7, "refractive_index": 2.714, "birefringence": 0.005, "lowest_optical_vibration_at_Γ_in_cm⁻¹": 84, "highest_vibration_at_Γ_without_the_longitudinal_shift_in_cm⁻¹": 362, "highest_vibration_at_Γ_with_the_longitudinal_shift_in_cm⁻¹": 390}, "notes_on_the_results": {"notes": ["Electronic permittivity ε∞, with the ions held: 7.38 in the plane of a and b and 7.35 along c, with a mean of 7.37. Well below the gap and above the vibrations, the mean gives a refractive index of 2.714, and the birefringence is 0.005, with the lower index for a field along c.", "Born charges in e, as means over directions: Cu +0.66, Ga +2.75, S −1.70 (principal values −2.60, −1.46 and −1.05).", "Static permittivity, with the ions free and the cell held: 9.46 in the plane of a and b and 10.1 along c, with a mean of 9.69. Of the 2.32 that the ions add to the mean, 0.72 comes from the vibration at 328 cm⁻¹ (kinetic energy 67% S and 32% Ga), 0.50 from that at 254 cm⁻¹ (74% S, 16% Cu and 10% Ga) and 0.46 from that at 267 cm⁻¹ (79% S and 15% Cu). The polar vibrations' mean frequency, weighted by what each adds and taken over inverse squares, is 298 cm⁻¹. That leaves out those under 254 cm⁻¹, which together add only 0.10.", "Optical vibrations at Γ, without the longitudinal shift, in cm⁻¹: 84* (×2), 101*, 107, 121* (×2), 168* (×2), 198, 254*, 267* (×2), 297, 310, 328* (×2), 351, 354* (×2), 355, 362*. Those marked * are infrared-active. The lowest one's kinetic energy is 76% Cu and 15% S, and the highest one's 83% S and 16% Ga. With the field that a long polar wave brings, the highest frequency in any direction is 390 cm⁻¹, and that vibration's kinetic energy is 77% S and 23% Ga."]}, "run_times": {"this_calculation": ["VASP, r²SCAN finite-field permittivity and Born charges with their ground state (8 atoms, 6×6×6 k-mesh): 3.2 h on 16 vCPUs (AMD EPYC).", "VASP, r²SCAN forces in one displaced cell for Γ phonons, 12 runs (8 atoms, 147 k-points): 93 s to 3.1 min each on 16 vCPUs (AMD EPYC), summing to 29 min.", "Together these used 59 vCPU-hours."]}}